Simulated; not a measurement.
{"formula": "Ag2SnSe2S", "space_group": "Cmc2_1", "property": "band gap", "method": {"name": "HSE06, without phonons or spin–orbit coupling, but for the values that name the coupling", "program": "dft", "known_error": "In our tests on 80 compounds of Cu or Ag, HSE06 missed the measured gap by 0.35 eV on average, and was usually too narrow."}, "notes": ["The change that spin–orbit coupling makes to the gap is from HSE06 made self-consistent with it.", "Coordinates of k are in the reciprocal axes of the conventional cell.", "The remaining notes are on the crystal's structure and ground state.", "The ground state's two gaps alone don't show whether spin–orbit coupling has inverted the bands."], "structure": {"cell": {"a": 12.493, "b": 7.324, "c": 6.826}, "sites": [["Ag", "8b", 0.1465, 0.1598, 0], ["Sn", "4a", 0, 0.3315, 0.4779], ["Se", "8b", 0.1699, 0.178, 0.3801], ["S", "4a", 0, 0.3517, 0.8466]], "relaxed_in": "r²SCAN+rVV10", "starting_structure": "a calculated one from the Alexandria database"}, "values": {"band_gap_eV": 0.82, "gap_type": "indirect", "valence_top_at": "zone-boundary point k = (1, 0, 0)", "conduction_bottom_at": "Γ", "least_direct_gap_eV": 0.88, "least_direct_gap_at": "Γ", "band_gap_with_spin_orbit_eV": 0.8, "gap_type_with_spin_orbit": "indirect, but nearly direct", "least_direct_gap_with_spin_orbit_eV": 0.83}, "ground_state": {"method": "r²SCAN+rVV10", "program": "dft", "energy_above_hull_meV_per_atom": 39, "band_gap_eV": 0.23, "band_gap_with_spin_orbit_eV": 0.22, "magnetic_order": "none"}, "run_times": {"this_property": ["HSE06 single point with band energies, 6 runs (12 atoms): from 36 s (3×3×3 k-mesh, bands at 1 k-point) to 2.6 min (60 k-points, bands at 5 k-points) on 16 vCPUs, summing to 6.0 min.", "HSE06 single point, 3 runs (12 atoms): from 44 s (3×3×3 k-mesh) to 3.2 min (60 k-points) on 16 vCPUs, summing to 4.8 min.", "HSE06+SOC single point with band energies, 2 runs (12 atoms, 36 k-points): 3.1 min (bands at 2 k-points) and 4.8 min (bands at 5 k-points) on 32 vCPUs (AMD EPYC).", "Together these used 7.1 vCPU-hours."]}}